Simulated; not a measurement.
{"formula": "HgZn2Se3", "space_group": "Cc", "property": "Raman spectrum", "method": {"name": "harmonic modes at Γ, from force constants by displacements in r²SCAN+rVV10, and Born charges and Raman tensors by perturbation theory in r²SCAN, with Placzek's formula for a powder's areas at 532 nm and 300 K, off resonance", "program": "The DFT code, with our own scripts for the modes, their symmetries and their areas", "known_error": "In our tests on 40 insulators, half of 110 measured Raman lines were met within 1.4%, and nine in ten within 7%; the line of largest area was the one that is measured strongest in 8 of 10 crystals (whose spectra we took from memory), and no efficiency was set against a measured one."}, "notes": ["Strongest means of largest area. Widths aren't calculated, and a narrow line may stand taller.", "Only a few kinds of bond are examined in naming a mode's motion, so it may also stretch others.", "Stability away from Γ wasn't calculated.", "The values leave out spin–orbit coupling.", "The remaining notes are on the crystal's structure and ground state.", "Without spin–orbit coupling, a narrow gap in r²SCAN+rVV10 of a compound of Sb, Te, Hg or Tl can be too wide as well as too narrow.", "With spin–orbit coupling a gap in r²SCAN+rVV10 is usually too narrow, so it needn't be nearer the real one than the gap without."], "caution": "Some of these results are doubtful; see the notes after them.", "values": {"lines_allowed_by_symmetry": 33, "strongest_line_cm-1": 50, "strongest_line_percent_of_area": 33, "strongest_line_efficiency_1e-9_per_cm_per_sr": 860, "total_efficiency_1e-9_per_cm_per_sr": 2600, "lines": [{"frequency_cm-1": 28, "symmetry": "A″", "area_percent_of_strongest": null, "kinetic_energy_and_motion": "Hg 74%, Se 20%"}, {"frequency_cm-1": 29, "symmetry": "A′", "area_percent_of_strongest": null, "kinetic_energy_and_motion": "Hg 69%, Se 22%"}, {"frequency_cm-1": 38, "symmetry": "A″", "area_percent_of_strongest": null, "kinetic_energy_and_motion": "Hg 68%, Se 20%"}, {"frequency_cm-1": 41, "symmetry": "A′", "area_percent_of_strongest": null, "kinetic_energy_and_motion": "Hg 48%, Se 27%, Zn 25%"}, {"frequency_cm-1": 50, "symmetry": "A′", "area_percent_of_strongest": 100, "kinetic_energy_and_motion": "Zn 35%, Hg 34%, Se 31%"}, {"frequency_cm-1": 57, "symmetry": "A″", "area_percent_of_strongest": 60, "kinetic_energy_and_motion": "Hg 39%, Zn 32%, Se 29%"}, {"frequency_cm-1": 64, "symmetry": "A″", "area_percent_of_strongest": 7, "kinetic_energy_and_motion": "Zn 54%, Se 36%"}, {"frequency_cm-1": 69, "symmetry": "A′", "area_percent_of_strongest": 3, "kinetic_energy_and_motion": "Zn 51%, Se 37%"}, {"frequency_cm-1": 78, "symmetry": "A′", "area_percent_of_strongest": 4, "kinetic_energy_and_motion": "Zn 57%, Se 36%"}, {"frequency_cm-1": 81, "symmetry": "A″", "area_percent_of_strongest": 2, "kinetic_energy_and_motion": "Zn 58%, Se 36%"}, {"frequency_cm-1": 131, "symmetry": "A″", "area_percent_of_strongest": "<1", "kinetic_energy_and_motion": "Zn 45%, Se 29%, Hg 27%"}, {"frequency_cm-1": 135, "symmetry": "A′", "area_percent_of_strongest": 12, "kinetic_energy_and_motion": "Se 39%, Zn 39%, Hg 22%"}, {"frequency_cm-1": 147, "symmetry": "A′", "area_percent_of_strongest": 1, "kinetic_energy_and_motion": "Zn 45%, Se 39%, Hg 16%"}, {"frequency_cm-1": 147, "symmetry": "A″", "area_percent_of_strongest": "<1", "kinetic_energy_and_motion": "Zn 45%, Se 39%, Hg 16%"}, {"frequency_cm-1": 154, "symmetry": "A″", "area_percent_of_strongest": "<1", "kinetic_energy_and_motion": "Se 52%, Zn 37%"}, {"frequency_cm-1": 160, "symmetry": "A′", "area_percent_of_strongest": 12, "kinetic_energy_and_motion": "Se 76%"}, {"frequency_cm-1": 166, "symmetry": "A″", "area_percent_of_strongest": 7, "kinetic_energy_and_motion": "Se 91%"}, {"frequency_cm-1": 171, "symmetry": "A′", "area_percent_of_strongest": 51, "kinetic_energy_and_motion": "Se 90%"}, {"frequency_cm-1": 177, "symmetry": "A″", "area_percent_of_strongest": 2, "kinetic_energy_and_motion": "Se 76%, Zn 19%"}, {"frequency_cm-1": 178, "symmetry": "A′", "area_percent_of_strongest": 5, "kinetic_energy_and_motion": "Se 73%, Zn 23%"}, {"frequency_cm-1": 182, "symmetry": "A″", "area_percent_of_strongest": 2, "kinetic_energy_and_motion": "Se 68%, Zn 29%"}, {"frequency_cm-1": 193, "symmetry": "A″", "area_percent_of_strongest": 2, "kinetic_energy_and_motion": "Se 60%, Zn 40%; stretches Zn–Se"}, {"frequency_cm-1": 198, "symmetry": "A′", "area_percent_of_strongest": 4, "kinetic_energy_and_motion": "Se 62%, Zn 38%; stretches Zn–Se"}, {"frequency_cm-1": 199, "symmetry": "A′", "area_percent_of_strongest": 5, "kinetic_energy_and_motion": "Zn 55%, Se 44%; stretches Zn–Se"}, {"frequency_cm-1": 200, "symmetry": "A″", "area_percent_of_strongest": 2, "kinetic_energy_and_motion": "Zn 50%, Se 49%; stretches Zn–Se"}, {"frequency_cm-1": 205, "symmetry": "A′", "area_percent_of_strongest": 3, "kinetic_energy_and_motion": "Se 56%, Zn 44%; stretches Zn–Se"}, {"frequency_cm-1": 206, "symmetry": "A″", "area_percent_of_strongest": "<1", "kinetic_energy_and_motion": "Se 64%, Zn 35%; stretches Zn–Se"}, {"frequency_cm-1": 212, "symmetry": "A″", "area_percent_of_strongest": 1, "kinetic_energy_and_motion": "Se 62%, Zn 38%; stretches Zn–Se"}, {"frequency_cm-1": 212, "symmetry": "A′", "area_percent_of_strongest": 2, "kinetic_energy_and_motion": "Se 57%, Zn 43%; stretches Zn–Se"}, {"frequency_cm-1": 215, "symmetry": "A″", "area_percent_of_strongest": 2, "kinetic_energy_and_motion": "Se 65%, Zn 34%; stretches Zn–Se"}, {"frequency_cm-1": 218, "symmetry": "A′", "area_percent_of_strongest": 2, "kinetic_energy_and_motion": "Se 66%, Zn 34%; stretches Zn–Se"}, {"frequency_cm-1": 225, "symmetry": "A′", "area_percent_of_strongest": 5, "kinetic_energy_and_motion": "Se 62%, Zn 37%; stretches Zn–Se"}, {"frequency_cm-1": 226, "symmetry": "A″", "area_percent_of_strongest": 5, "kinetic_energy_and_motion": "Se 62%, Zn 38%; stretches Zn–Se"}], "optical_modes_by_where_symmetry_allows_them": {"Raman and infrared": "16A′ + 17A″"}, "mean_electronic_permittivity": 7.8}, "structure": {"cell": {"a": 7.094, "b": 12.335, "c": 7.073, "beta": 109.09}, "sites": [["Hg", "4a", 0, 0.0873, 0], ["Zn", "4a", 0.0025, 0.417, 0.0037], ["Zn", "4a", 0.0034, 0.2545, 0.5056], ["Se", "4a", 0.1055, 0.4184, 0.3698], ["Se", "4a", 0.1379, 0.2629, 0.8726], ["Se", "4a", 0.1405, 0.0947, 0.3961]], "relaxed_in": "r²SCAN+rVV10", "starting_structure": "a calculated one from the Alexandria database"}, "ground_state": {"method": "r²SCAN+rVV10", "program": "dft", "energy_above_hull_meV_per_atom": 15, "magnetic_order": "none"}, "notes_on_the_results": {"notes": ["Its lines under 50 cm⁻¹ aren't counted among the strongest, in the shares or in the efficiencies. They lie close to the laser's own line, and their areas go nearly as the inverse square of an unsure frequency. As calculated, and in percent of the strongest line above 50 cm⁻¹, those areas are 7 at 28, 102 at 29, 17 at 38 and 201 at 41 cm⁻¹.", "In the vibration at 50 cm⁻¹, with the largest move of an atom taken as 0.1 Å, the first-order changes of length include −0.02 to +0.04 Å for Hg–Se (2.65 to 2.66 Å long).", "For the three strongest lines above 50 cm⁻¹, the sites with at least 15% of the kinetic energy are: Hg (34%), Zn2 (30%) and Se2 (25%) in the A′ line at 50 cm⁻¹; Hg (39%) and Zn1 (23%) in the A″ line at 57 cm⁻¹; Se2 (43%), Se1 (29%) and Se3 (18%) in the A′ line at 171 cm⁻¹. An element's sites are numbered in the structure's order.", "With a least direct gap of only 0.87 eV in r²SCAN+rVV10, the Raman strengths are rough, and in our test a gap of 1.2 eV gave ZnO the wrong strongest line. They grow fast as a gap narrows, so any error in the gap shows in them, and a laser of 2.33 eV that is near the real gap, or above it, gives other strengths, by resonance.", "Polar modes are given at their transverse frequencies, with only the Raman area that is scattered within about 15 cm⁻¹ of those. Their longitudinal and oblique waves scatter at other frequencies, up to 241 cm⁻¹, and are left out of the lines, the total and the shares."]}, "run_times": {"this_property": ["r²SCAN+rVV10 finite-difference Γ-point phonons with their ground state (12 atoms, 100 k-points): 5.0 min on 16 vCPUs (AMD EPYC).", "r²SCAN DFPT permittivity and Born charges with their ground state (12 atoms, 100 k-points, further k-points of its own for the field's response): 8 s on one H100 GPU.", "r²SCAN DFPT Raman tensors and χ⁽²⁾ with their ground state (12 atoms, 4×4×4 k-mesh, 6×6×6 k-mesh for the density and further k-points of its own for the field's response): 43 min on 16 vCPUs (AMD EPYC).", "Together these used 13 vCPU-hours and 8 s of an H100."]}}